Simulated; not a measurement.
{"formula": "ErNiO3", "space_group": "P2_1/c", "property": "orbital make-up of the electronic states", "method": {"name": "r²SCAN+U (U = 2.4 eV on Ni), with Löwdin's projections of the states", "program": "our DFT code", "known_error": "In our tests on eleven compounds of Cr to Ni, VASP's U, which acts on other orbitals than our DFT code's, gave the d states 1 to 9 points more of the valence edge, in one made the lowest empty state another band's, and moved the d states' centre up by up to 0.4 eV and the anion's p down by up to 0.6 in the five where those were compared, while another choice of orbitals often changes a share by 10 to 60% of itself."}, "notes": ["Our DFT code projects the states on free atoms' orbitals, made orthogonal by Löwdin's method, and our own script averages over energy, so counts and shares are approximate.", "A shell's centre is the mean energy of the middle 80% of its filled states, over all its element's atoms, and its marks are the means around their 10% and 90% points. Its count includes its share of the bonds, so a formally empty shell has one too.", "What a shell has below the lowest energy that is counted, as in the 2s bands of N, O and F, is left out, so its count can be short.", "Energies are from the valence-band top, and states are counted down to −12 eV. A shell may have gaps between its marks, so its centre is a mean and needn't be a level. Weight in a distant band can pull a mark far out, and the centre too.", "The U lowers the filled states of the shell that it acts on and raises the empty ones, so these figures depend on its size.", "The shares of the highest filled and the lowest empty state are means over any states that are degenerate with them. Those within 0.3 eV can differ, since a flatter band nearby can outweigh that state.", "The rest of the states lies in shells that aren't named, such as most elements' outer s, or in no orbital, as between the atoms. Most metals' empty p shells aren't projected on, so their neighbours' counts and shares take in part of that weight.", "The d shell of Er is wide enough to take in part of the neighbours' states, so its weight in the filled states can be too high.", "The remaining notes are on the crystal's structure and ground state.", "The measured crystal that matches it was made under high pressure, and may be only metastable at normal pressure.", "Er is calculated as trivalent, with its 4f electrons held in the core, so their moment and levels are left out. Its PAW file is pslibrary's, regenerated with an added f projector that was set by agreement with VASP.", "In our tests on oxides of divalent Mn or Ni, the gap in r²SCAN with a U was mostly too narrow, by up to 1.8 eV.", "r²SCAN+U can choose the wrong magnetic order, or give one to a crystal that really has none."], "caution": "The crystal's structure or ground state is in some doubt; see the notes after the results.", "values": {"filled_shells": {"Er 5d": {"electrons_per_atom": 1.2, "centre_eV": -3.59, "lower_mark_eV": -5.9, "upper_mark_eV": -1.5}, "Ni 3d": {"electrons_per_atom": 8.1, "centre_eV": -3.71, "lower_mark_eV": -5.8, "upper_mark_eV": -1.3}, "O 2p": {"electrons_per_atom": 5.0, "centre_eV": -3.01, "lower_mark_eV": -5.7, "upper_mark_eV": -1.1}}, "shares_within_0.3_eV_of_the_valence_band_top_percent": {"O 2p": 69, "Ni 3d": 25, "Er 5d": 2, "the rest": 3}, "shares_within_0.3_eV_of_the_conduction_band_bottom_percent": {"O 2p": 56, "Ni 3d": 36, "Er 5d": 3, "the rest": 6}, "shares_of_the_highest_filled_state_percent": {"O 2p": 70, "Ni 3d": 26, "Er 5d": 2, "the rest": 3}, "shares_of_the_lowest_empty_state_percent": {"O 2p": 55, "Ni 3d": 35, "Er 5d": 3, "the rest": 7}, "other_spins_edge_below_the_valence_band_top_eV": 0.78, "other_spins_edge_above_the_conduction_band_bottom_eV": 1.31, "top_and_bottom_have_opposite_spins": false}, "structure": {"cell": {"a": 5.126, "b": 5.496, "c": 8.959, "beta": 124.74}, "sites": [["Er", "4e", 0.2281, 0.0768, 0.7495], ["Ni", "2a", 0, 0, 0], ["Ni", "2d", 0.5, 0, 0.5], ["O", "4e", 0.1466, 0.1884, 0.4481], ["O", "4e", 0.2611, 0.7039, 0.4449], ["O", "4e", 0.3635, 0.0334, 0.2563]], "relaxed_in": "r²SCAN+U (U = 2.4 eV on Ni)", "starting_structure": "a measured one from the Crystallography Open Database"}, "ground_state": {"method": "r²SCAN+U", "program": "our DFT code", "energy_above_hull_meV_per_atom": 0, "magnetic_order_without_4f_moments": "ferromagnetic"}, "notes_on_the_results": {"notes": ["The remaining notes are on the crystal's structure and ground state.", "The electrons with a U may settle in several states, and this is the lowest that a search found in this cell."]}, "run_times": {"this_property": ["Our DFT code, r²SCAN+U single point with density of states (20 atoms, 144 k-points, 880-point k-mesh for the density of states, spin-polarised): 2.3 min on 16 vCPUs (AMD EPYC)."]}}